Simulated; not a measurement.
{"formula": "La3NiPt2Sn3", "space_group": "P-62m", "property": "electric field gradients and quadrupole couplings", "method": {"name": "r²SCAN", "program": "our DFT code", "known_error": "These runs use's own PAW data, which differ from the ground state's."}, "notes": ["The gradients are for atoms at rest. Vzz is the tensor's principal value of largest size. A coupling is the size of eQVzz/h, for the isotope's tabulated quadrupole moment Q (Stone, IAEA, INDC(NDS)-0833, 2021).", "Spin–orbit coupling is left out, which can move the gradients at and beside Pt and Sn. In our tests it moved some heavy elements' by next to nothing, and Bi's in Bi₂Se₃ by over half.", "We haven't compared a gradient at Pt with measurement, so the known error doesn't cover it."], "caution": "Some of these results are doubtful; see the notes after them.", "values": {"sites": {"La": {"Vzz_1e21_V_per_m2": -4.91, "asymmetry": 0.53, "isotope": "139La", "quadrupole_coupling_size_MHz": 24.5, "highest_NQR_line_MHz": 5.09}, "Ni": {"Vzz_1e21_V_per_m2": 2.81, "asymmetry": 0.0, "isotope": "61Ni", "quadrupole_coupling_size_MHz": 11.0, "highest_NQR_line_MHz": 5.5}, "Pt": {"Vzz_1e21_V_per_m2": 38.3, "asymmetry": 0.0, "Vzz_axis": "along c"}, "Sn": {"Vzz_1e21_V_per_m2": 8.81, "asymmetry": 0.65}}}, "structure": {"cell": {"a": 7.695, "c": 4.105}, "sites": [["La", "3f", 0.414, 0, 0], ["Ni", "1a", 0, 0, 0], ["Pt", "2d", "1/3", "2/3", 0.5], ["Sn", "3g", 0.7629, 0, 0.5]], "relaxed_in": "r²SCAN", "starting_structure": "a calculated one from the Open Quantum Materials Database"}, "ground_state": {"method": "r²SCAN", "program": "our DFT code", "energy_above_hull_meV_per_atom": 0, "magnetic_order": "none"}, "notes_on_the_results": {"notes": ["By Löwdin's projections in our DFT code, Pt's d orbitals hold 9.01 electrons, and dxy + dx²−y² − (dxz + dyz)/2 − dz² is +0.03, with z along the axis of Vzz. These counts move charge from anions to cations, so they compare only between sites with like neighbours, and to about 0.03 electron. A positive imbalance makes Vzz more positive, but uneven p orbitals, which aren't counted, often outweigh it.", "The gradient at Pt is what is left of large parts that cancel.", "The gradient at Ni is less sure than the known error says. In our repeats of gradients over 0.3 × 10²¹ V/m² that passed our other checks, our DFT code's and VASP's sizes differed by over a quarter at 17 of 48 sites of Ni, against 4% of the sites of most other elements.", "At La, Ni and Sn, a coarser mesh of k-points may change the gradient by up to a quarter, or by 0.04 × 10²¹ V/m² where it is small."]}, "run_times": {"this_property": ["Our DFT code, r²SCAN single point with electric field gradients (9 atoms, 2,420 k-points): 73 s on 4 vCPUs (Intel Xeon).", "Our DFT code, r²SCAN single point with electric field gradients on a coarser k-mesh as a check (9 atoms, 1,296 k-points): 4.8 min on 4 vCPUs (Intel Xeon).", "Our DFT code, r²SCAN single point (9 atoms, 588 k-points): 54 s on 4 vCPUs (AMD EPYC).", "Together these used 28 vCPU-minutes."]}}